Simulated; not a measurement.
{"series": "XPS lines: interstitial H beside site 189 in a stack of amorphous HfO₂ on amorphous SiO₂, and in stacks of the same bonding, by the share of Zr among Hf and Zr", "what_changes": "the share of Zr among Hf and Zr. The atom with the hole differs too, as each member says", "about": "These values are gathered from the members' own records, and the series may have further members that aren't given here. A pair of members is compared in the methods that have both. The methods disagree on it if two put it in opposite orders, each by more than any stated margin, and it's otherwise too close to tell if one is within that margin. Signs are counted likewise. A percentage is null where the mean size is within the margin. Agreement between methods doesn't show that they're right.", "quantities": [{"quantity": "the change that the defect makes in an atom's Hf 4f binding energy, in eV, with the defect in charge −1", "methods_and_checks": [{"for": ["0%: interstitial H, 3.0 Å into the amorphous HfO₂ from interface 1: Hf23, bonded to the added H, with bonds to six O and one H"], "about": "XPS binding energies by ΔSCF in VASP 6.6.1, with plane waves to 420 eV and PAW potentials, in the screened hybrid HSE06, the meta-GGA r²SCAN and the GGA PBEsol, each self-consistent. A binding energy is the total energy with one core electron taken from one atom, less the ground state's, with the atoms held. The valence electrons relax about the hole. The hole is spherical and has no spin, and the other core electrons are frozen, so there are no multiplets, spin–orbit splittings, satellites or widths. The structures were relaxed beforehand in our DFT code's HSE06. The runs have the one k-point (¼, ¼, ¼). The electron leaves the cell, and the hole's periodic images are removed by this study's own solution of Komsa and Pasquarello's model, with the layers' calculated optical permittivities. That leaves a lone hole at its nearest interface, with the thick layer on each side going on for ever, and with any layer of under 8.5 Å between them as it is. No layer has free carriers. The defect has the lowest form that a search found near its site, from starts that were built by rule or proposed by learned potentials. It's named as it was built, and its bonds show what it became. Only a few of the added and near atoms have a hole. Most near ones were picked for a bond to an added atom or for the largest change of their potential in our DFT code, so they aren't typical. Each charge has the spin that a search for lower electronic states found in our DFT code, and keeps it with the hole. Of the charges that stayed at the defect, those given are up to three that HSE06 has lowest as the Fermi level crosses the gap of amorphous HfO₂, with the one at its top, and the neutral one of a bare O vacancy. None under −4 was tried, and those over +4 only for some impurities and added protons. The defect's own images are removed by that model too, with static permittivities, and its cell is lined up with the clean stack at the far atoms. Each binding energy is calculated as a difference from the same line in a gas. A shift uses no measured value. The valence edge of amorphous HfO₂ is its bulk's, at the layer's middle in the clean stack, in each functional's own bands, and a crystal's includes spin–orbit coupling. Its distance from this cell's last filled level is our DFT code's, with r²SCAN's for PBEsol. A measurement from the Fermi level is higher by that level's height over the edge. Against measurements, this study's HSE06 values (r²SCAN's at metals) were off on average by 0.32 eV (28.4%) in 55 shifts of atoms at interfaces or defects (with the right sign in 50 of the 51 of 0.3 eV or more), 0.33 eV (12.1%) in 16 shifts between layers (with the right sign in 16 of the 16 of 0.3 eV or more) and 0.42 eV (42% of a typical shift of 1 eV) in 38 lines counted from another element's or from a metal's Fermi level. Our marks are 25% with nine right signs in ten for each of the first two groups, and 0.5 eV for the third. By those, the first misses. Without GeO₂'s values, whose miss led us to change Ge's PAW file, the first group was 0.29 eV (26.6%) off, and the first misses. 49 more measured values have no calculated one. A measured peak's assignment to a bonding is itself often inferred, and some were measured on another shell, as Ga's and Ge's 3d. As a test of the frozen core, HSE06's shifts between gas molecules were set against all-electron ΔSCF in PySCF: Hf 4f was, on average over 3 shifts, 0.29 eV (21%) too large. Each value is one atom's, in one small model, and atoms of one bonding differ by a few tenths of an eV in a glass. The core is frozen but for the hole."}, {"for": ["50%: interstitial H, 3.0 Å into the amorphous Hf₀.₅Zr₀.₅O₂ from interface 1: Hf8, 4.0 Å from the defect's centre, with bonds to six O"], "about": "XPS binding energies by ΔSCF in VASP 6.6.1, with plane waves to 420 eV and PAW potentials, in the screened hybrid HSE06, the meta-GGA r²SCAN and the GGA PBEsol, each self-consistent. A binding energy is the total energy with one core electron taken from one atom, less the ground state's, with the atoms held. The valence electrons relax about the hole. The hole is spherical and has no spin, and the other core electrons are frozen, so there are no multiplets, spin–orbit splittings, satellites or widths. The structures were relaxed beforehand in our DFT code's HSE06. The runs have the one k-point (¼, ¼, ¼). The electron leaves the cell, and the hole's periodic images are removed by this study's own solution of Komsa and Pasquarello's model, with the layers' calculated optical permittivities. That leaves a lone hole at its nearest interface, with the thick layer on each side going on for ever, and with any layer of under 8.5 Å between them as it is. No layer has free carriers. The defect has the lowest form that a search found near its site, from starts that were built by rule or proposed by learned potentials. It's named as it was built, and its bonds show what it became. Only a few of the added and near atoms have a hole. Most near ones were picked for a bond to an added atom or for the largest change of their potential in our DFT code, so they aren't typical. Each charge has the spin that a search for lower electronic states found in our DFT code, and keeps it with the hole. Of the charges that stayed at the defect, those given are up to three that HSE06 has lowest as the Fermi level crosses the gap of amorphous Hf₀.₅Zr₀.₅O₂, with the one at its top, and the neutral one of a bare O vacancy. None under −4 was tried, and those over +4 only for some impurities and added protons. The defect's own images are removed by that model too, with static permittivities, and its cell is lined up with the clean stack at the far atoms. Each binding energy is calculated as a difference from the same line in a gas. A shift uses no measured value. The valence edge of amorphous Hf₀.₅Zr₀.₅O₂ is its bulk's, at the layer's middle in the clean stack, in each functional's own bands, and a crystal's includes spin–orbit coupling. Its distance from this cell's last filled level is our DFT code's, with r²SCAN's for PBEsol. A measurement from the Fermi level is higher by that level's height over the edge. Against measurements, this study's HSE06 values (r²SCAN's at metals) were off on average by 0.32 eV (28.4%) in 55 shifts of atoms at interfaces or defects (with the right sign in 50 of the 51 of 0.3 eV or more), 0.33 eV (12.1%) in 16 shifts between layers (with the right sign in 16 of the 16 of 0.3 eV or more) and 0.42 eV (42% of a typical shift of 1 eV) in 38 lines counted from another element's or from a metal's Fermi level. Our marks are 25% with nine right signs in ten for each of the first two groups, and 0.5 eV for the third. By those, the first misses. Without GeO₂'s values, whose miss led us to change Ge's PAW file, the first group was 0.29 eV (26.6%) off, and the first misses. 49 more measured values have no calculated one. A measured peak's assignment to a bonding is itself often inferred, and some were measured on another shell, as Ga's and Ge's 3d. As a test of the frozen core, HSE06's shifts between gas molecules were set against all-electron ΔSCF in PySCF: Hf 4f was, on average over 3 shifts, 0.29 eV (21%) too large. Each value is one atom's, in one small model, and atoms of one bonding differ by a few tenths of an eV in a glass. The core is frozen but for the hole."}], "members": [{"member": "0%: interstitial H, 3.0 Å into the amorphous HfO₂ from interface 1: Hf23, bonded to the added H, with bonds to six O and one H", "HSE06": -0.68, "r²SCAN": -0.63, "PBEsol": -0.59}, {"member": "50%: interstitial H, 3.0 Å into the amorphous Hf₀.₅Zr₀.₅O₂ from interface 1: Hf8, 4.0 Å from the defect's centre, with bonds to six O", "HSE06": -0.17, "r²SCAN": -0.16, "PBEsol": -0.15}], "agreement": {"margin": 0.1, "all methods": {"on_each_member's_sign": {"agree": 2, "disagree": 0}, "on_each_pair's_order": {"agree": 1, "disagree": 0}}, "r²SCAN against HSE06": {"on_each_member's_sign": {"agree": 2, "disagree": 0}, "on_each_pair's_order": {"agree": 1, "disagree": 0}, "mean_difference": 0.03, "mean_absolute_difference_as_percent_of_the_mean_size": 7.1, "mean_absolute_difference_in_changes_between_members_as_percent_of_their_mean_size": 7.8}, "PBEsol against HSE06": {"on_each_member's_sign": {"agree": 2, "disagree": 0}, "on_each_pair's_order": {"agree": 1, "disagree": 0}, "mean_difference": 0.055, "mean_absolute_difference_as_percent_of_the_mean_size": 12.9, "mean_absolute_difference_in_changes_between_members_as_percent_of_their_mean_size": 13.7}}}, {"quantity": "the change that the defect makes in an atom's O 1s binding energy, in eV, with the defect in charge −1", "methods_and_checks": [{"for": ["0%: interstitial H, 3.0 Å into the amorphous HfO₂ from interface 1: O119, 3.5 Å from the defect's centre, with bonds to three Hf", "0%: interstitial H, 3.0 Å into the amorphous HfO₂ from interface 1: O47, 2.3 Å from the defect's centre, with bonds to three Hf"], "about": "XPS binding energies by ΔSCF in VASP 6.6.1, with plane waves to 420 eV and PAW potentials, in the screened hybrid HSE06, the meta-GGA r²SCAN and the GGA PBEsol, each self-consistent. A binding energy is the total energy with one core electron taken from one atom, less the ground state's, with the atoms held. The valence electrons relax about the hole. The hole is spherical and has no spin, and the other core electrons are frozen, so there are no multiplets, spin–orbit splittings, satellites or widths. The structures were relaxed beforehand in our DFT code's HSE06. The runs have the one k-point (¼, ¼, ¼). The electron leaves the cell, and the hole's periodic images are removed by this study's own solution of Komsa and Pasquarello's model, with the layers' calculated optical permittivities. That leaves a lone hole at its nearest interface, with the thick layer on each side going on for ever, and with any layer of under 8.5 Å between them as it is. No layer has free carriers. The defect has the lowest form that a search found near its site, from starts that were built by rule or proposed by learned potentials. It's named as it was built, and its bonds show what it became. Only a few of the added and near atoms have a hole. Most near ones were picked for a bond to an added atom or for the largest change of their potential in our DFT code, so they aren't typical. Each charge has the spin that a search for lower electronic states found in our DFT code, and keeps it with the hole. Of the charges that stayed at the defect, those given are up to three that HSE06 has lowest as the Fermi level crosses the gap of amorphous HfO₂, with the one at its top, and the neutral one of a bare O vacancy. None under −4 was tried, and those over +4 only for some impurities and added protons. The defect's own images are removed by that model too, with static permittivities, and its cell is lined up with the clean stack at the far atoms. Each binding energy is calculated as a difference from the same line in a gas, and put on an absolute scale by the measured O 1s at 539.9 eV in H₂O (as given in Huang, J. Chem. Theory Comput., 20, 7990, 2024). A shift uses no measured value. The valence edge of amorphous HfO₂ is its bulk's, at the layer's middle in the clean stack, in each functional's own bands, and a crystal's includes spin–orbit coupling. Its distance from this cell's last filled level is our DFT code's, with r²SCAN's for PBEsol. A measurement from the Fermi level is higher by that level's height over the edge. Against measurements, this study's HSE06 values (r²SCAN's at metals) were off on average by 0.32 eV (28.4%) in 55 shifts of atoms at interfaces or defects (with the right sign in 50 of the 51 of 0.3 eV or more), 0.33 eV (12.1%) in 16 shifts between layers (with the right sign in 16 of the 16 of 0.3 eV or more) and 0.42 eV (42% of a typical shift of 1 eV) in 38 lines counted from another element's or from a metal's Fermi level. Our marks are 25% with nine right signs in ten for each of the first two groups, and 0.5 eV for the third. By those, the first misses. Without GeO₂'s values, whose miss led us to change Ge's PAW file, the first group was 0.29 eV (26.6%) off, and the first misses. 49 more measured values have no calculated one. A measured peak's assignment to a bonding is itself often inferred, and some were measured on another shell, as Ga's and Ge's 3d. Of the shifts in the first two groups, O's 12 were 0.50 eV (32.1%) off. As a test of the frozen core, HSE06's shifts between gas molecules were set against all-electron ΔSCF in PySCF: O 1s was, on average over 15 shifts, 0.02 eV (1%) off. Each value is one atom's, in one small model, and atoms of one bonding differ by a few tenths of an eV in a glass. The core is frozen but for the hole."}, {"for": ["100%: interstitial H, 3.1 Å into the amorphous ZrO₂ from interface 1: O119, 3.5 Å from the defect's centre, with bonds to three Zr"], "about": "XPS binding energies by ΔSCF in VASP 6.6.1, with plane waves to 420 eV and PAW potentials, in the screened hybrid HSE06, the meta-GGA r²SCAN and the GGA PBEsol, each self-consistent. A binding energy is the total energy with one core electron taken from one atom, less the ground state's, with the atoms held. The valence electrons relax about the hole. The hole is spherical and has no spin, and the other core electrons are frozen, so there are no multiplets, spin–orbit splittings, satellites or widths. The structures were relaxed beforehand in our DFT code's HSE06. The runs have the one k-point (¼, ¼, ¼). The electron leaves the cell, and the hole's periodic images are removed by this study's own solution of Komsa and Pasquarello's model, with the layers' calculated optical permittivities. That leaves a lone hole at its nearest interface, with the thick layer on each side going on for ever, and with any layer of under 8.5 Å between them as it is. No layer has free carriers. The defect has the lowest form that a search found near its site, from starts that were built by rule or proposed by learned potentials. It's named as it was built, and its bonds show what it became. Only a few of the added and near atoms have a hole. Most near ones were picked for a bond to an added atom or for the largest change of their potential in our DFT code, so they aren't typical. Each charge has the spin that a search for lower electronic states found in our DFT code, and keeps it with the hole. Of the charges that stayed at the defect, those given are up to three that HSE06 has lowest as the Fermi level crosses the gap of amorphous ZrO₂, with the one at its top, and the neutral one of a bare O vacancy. None under −4 was tried, and those over +4 only for some impurities and added protons. The defect's own images are removed by that model too, with static permittivities, and its cell is lined up with the clean stack at the far atoms. Each binding energy is calculated as a difference from the same line in a gas, and put on an absolute scale by the measured O 1s at 539.9 eV in H₂O (as given in Huang, J. Chem. Theory Comput., 20, 7990, 2024). A shift uses no measured value. The valence edge of amorphous ZrO₂ is its bulk's, at the layer's middle in the clean stack, in each functional's own bands, and a crystal's includes spin–orbit coupling. Its distance from this cell's last filled level is our DFT code's, with r²SCAN's for PBEsol. A measurement from the Fermi level is higher by that level's height over the edge. Against measurements, this study's HSE06 values (r²SCAN's at metals) were off on average by 0.32 eV (28.4%) in 55 shifts of atoms at interfaces or defects (with the right sign in 50 of the 51 of 0.3 eV or more), 0.33 eV (12.1%) in 16 shifts between layers (with the right sign in 16 of the 16 of 0.3 eV or more) and 0.42 eV (42% of a typical shift of 1 eV) in 38 lines counted from another element's or from a metal's Fermi level. Our marks are 25% with nine right signs in ten for each of the first two groups, and 0.5 eV for the third. By those, the first misses. Without GeO₂'s values, whose miss led us to change Ge's PAW file, the first group was 0.29 eV (26.6%) off, and the first misses. 49 more measured values have no calculated one. A measured peak's assignment to a bonding is itself often inferred, and some were measured on another shell, as Ga's and Ge's 3d. Of the shifts in the first two groups, O's 12 were 0.50 eV (32.1%) off. As a test of the frozen core, HSE06's shifts between gas molecules were set against all-electron ΔSCF in PySCF: O 1s was, on average over 15 shifts, 0.02 eV (1%) off. Each value is one atom's, in one small model, and atoms of one bonding differ by a few tenths of an eV in a glass. The core is frozen but for the hole."}, {"for": ["50%: interstitial H, 3.0 Å into the amorphous Hf₀.₅Zr₀.₅O₂ from interface 1: O119, 3.5 Å from the defect's centre, with bonds to three Hf", "50%: interstitial H, 3.0 Å into the amorphous Hf₀.₅Zr₀.₅O₂ from interface 1: O189, 2.8 Å from the defect's centre, with bonds to three Zr"], "about": "XPS binding energies by ΔSCF in VASP 6.6.1, with plane waves to 420 eV and PAW potentials, in the screened hybrid HSE06, the meta-GGA r²SCAN and the GGA PBEsol, each self-consistent. A binding energy is the total energy with one core electron taken from one atom, less the ground state's, with the atoms held. The valence electrons relax about the hole. The hole is spherical and has no spin, and the other core electrons are frozen, so there are no multiplets, spin–orbit splittings, satellites or widths. The structures were relaxed beforehand in our DFT code's HSE06. The runs have the one k-point (¼, ¼, ¼). The electron leaves the cell, and the hole's periodic images are removed by this study's own solution of Komsa and Pasquarello's model, with the layers' calculated optical permittivities. That leaves a lone hole at its nearest interface, with the thick layer on each side going on for ever, and with any layer of under 8.5 Å between them as it is. No layer has free carriers. The defect has the lowest form that a search found near its site, from starts that were built by rule or proposed by learned potentials. It's named as it was built, and its bonds show what it became. Only a few of the added and near atoms have a hole. Most near ones were picked for a bond to an added atom or for the largest change of their potential in our DFT code, so they aren't typical. Each charge has the spin that a search for lower electronic states found in our DFT code, and keeps it with the hole. Of the charges that stayed at the defect, those given are up to three that HSE06 has lowest as the Fermi level crosses the gap of amorphous Hf₀.₅Zr₀.₅O₂, with the one at its top, and the neutral one of a bare O vacancy. None under −4 was tried, and those over +4 only for some impurities and added protons. The defect's own images are removed by that model too, with static permittivities, and its cell is lined up with the clean stack at the far atoms. Each binding energy is calculated as a difference from the same line in a gas, and put on an absolute scale by the measured O 1s at 539.9 eV in H₂O (as given in Huang, J. Chem. Theory Comput., 20, 7990, 2024). A shift uses no measured value. The valence edge of amorphous Hf₀.₅Zr₀.₅O₂ is its bulk's, at the layer's middle in the clean stack, in each functional's own bands, and a crystal's includes spin–orbit coupling. Its distance from this cell's last filled level is our DFT code's, with r²SCAN's for PBEsol. A measurement from the Fermi level is higher by that level's height over the edge. Against measurements, this study's HSE06 values (r²SCAN's at metals) were off on average by 0.32 eV (28.4%) in 55 shifts of atoms at interfaces or defects (with the right sign in 50 of the 51 of 0.3 eV or more), 0.33 eV (12.1%) in 16 shifts between layers (with the right sign in 16 of the 16 of 0.3 eV or more) and 0.42 eV (42% of a typical shift of 1 eV) in 38 lines counted from another element's or from a metal's Fermi level. Our marks are 25% with nine right signs in ten for each of the first two groups, and 0.5 eV for the third. By those, the first misses. Without GeO₂'s values, whose miss led us to change Ge's PAW file, the first group was 0.29 eV (26.6%) off, and the first misses. 49 more measured values have no calculated one. A measured peak's assignment to a bonding is itself often inferred, and some were measured on another shell, as Ga's and Ge's 3d. Of the shifts in the first two groups, O's 12 were 0.50 eV (32.1%) off. As a test of the frozen core, HSE06's shifts between gas molecules were set against all-electron ΔSCF in PySCF: O 1s was, on average over 15 shifts, 0.02 eV (1%) off. Each value is one atom's, in one small model, and atoms of one bonding differ by a few tenths of an eV in a glass. The core is frozen but for the hole."}], "members": [{"member": "0%: interstitial H, 3.0 Å into the amorphous HfO₂ from interface 1: O119, 3.5 Å from the defect's centre, with bonds to three Hf", "HSE06": -0.15, "r²SCAN": -0.14, "PBEsol": -0.13}, {"member": "0%: interstitial H, 3.0 Å into the amorphous HfO₂ from interface 1: O47, 2.3 Å from the defect's centre, with bonds to three Hf", "HSE06": -0.62, "r²SCAN": -0.6, "PBEsol": -0.54}, {"member": "100%: interstitial H, 3.1 Å into the amorphous ZrO₂ from interface 1: O119, 3.5 Å from the defect's centre, with bonds to three Zr", "HSE06": -0.12, "r²SCAN": -0.11, "PBEsol": -0.09}, {"member": "50%: interstitial H, 3.0 Å into the amorphous Hf₀.₅Zr₀.₅O₂ from interface 1: O119, 3.5 Å from the defect's centre, with bonds to three Hf", "HSE06": -0.17, "r²SCAN": -0.16, "PBEsol": -0.16}, {"member": "50%: interstitial H, 3.0 Å into the amorphous Hf₀.₅Zr₀.₅O₂ from interface 1: O189, 2.8 Å from the defect's centre, with bonds to three Zr", "HSE06": -0.21, "r²SCAN": -0.2, "PBEsol": -0.19}], "agreement": {"margin": 0.1, "all methods": {"on_each_member's_sign": {"agree": 4, "disagree": 0, "too_close_to_tell": 1}, "on_each_pair's_order": {"agree": 4, "disagree": 0, "too_close_to_tell": 6}}, "r²SCAN against HSE06": {"on_each_member's_sign": {"agree": 5, "disagree": 0}, "on_each_pair's_order": {"agree": 4, "disagree": 0, "too_close_to_tell": 6}, "mean_difference": 0.012, "mean_absolute_difference_as_percent_of_the_mean_size": 4.7, "mean_absolute_difference_in_changes_between_members_as_percent_of_their_mean_size": 1.9}, "PBEsol against HSE06": {"on_each_member's_sign": {"agree": 4, "disagree": 0, "too_close_to_tell": 1}, "on_each_pair's_order": {"agree": 4, "disagree": 0, "too_close_to_tell": 6}, "mean_difference": 0.032, "mean_absolute_difference_as_percent_of_the_mean_size": 12.6, "mean_absolute_difference_in_changes_between_members_as_percent_of_their_mean_size": 14.2}}}, {"quantity": "the change that the defect makes in an atom's Hf 4f binding energy, in eV, with the defect in charge +1", "methods_and_checks": [{"for": ["0%: interstitial H, 4.6 Å into the amorphous HfO₂ from interface 1: Hf23, 3.5 Å from the defect's centre, with bonds to six O"], "about": "XPS binding energies by ΔSCF in VASP 6.6.1, with plane waves to 420 eV and PAW potentials, in the screened hybrid HSE06, the meta-GGA r²SCAN and the GGA PBEsol, each self-consistent. A binding energy is the total energy with one core electron taken from one atom, less the ground state's, with the atoms held. The valence electrons relax about the hole. The hole is spherical and has no spin, and the other core electrons are frozen, so there are no multiplets, spin–orbit splittings, satellites or widths. The structures were relaxed beforehand in our DFT code's HSE06. The runs have the one k-point (¼, ¼, ¼). The electron leaves the cell, and the hole's periodic images are removed by this study's own solution of Komsa and Pasquarello's model, with the layers' calculated optical permittivities. That leaves a lone hole at its nearest interface, with the thick layer on each side going on for ever, and with any layer of under 8.5 Å between them as it is. No layer has free carriers. The defect has the lowest form that a search found near its site, from starts that were built by rule or proposed by learned potentials. It's named as it was built, and its bonds show what it became. Only a few of the added and near atoms have a hole. Most near ones were picked for a bond to an added atom or for the largest change of their potential in our DFT code, so they aren't typical. Each charge has the spin that a search for lower electronic states found in our DFT code, and keeps it with the hole. Of the charges that stayed at the defect, those given are up to three that HSE06 has lowest as the Fermi level crosses the gap of amorphous HfO₂, with the one at its top, and the neutral one of a bare O vacancy. None under −4 was tried, and those over +4 only for some impurities and added protons. The defect's own images are removed by that model too, with static permittivities, and its cell is lined up with the clean stack at the far atoms. Each binding energy is calculated as a difference from the same line in a gas. A shift uses no measured value. The valence edge of amorphous HfO₂ is its bulk's, at the layer's middle in the clean stack, in each functional's own bands, and a crystal's includes spin–orbit coupling. Its distance from this cell's last filled level is our DFT code's, with r²SCAN's for PBEsol. A measurement from the Fermi level is higher by that level's height over the edge. Against measurements, this study's HSE06 values (r²SCAN's at metals) were off on average by 0.32 eV (28.4%) in 55 shifts of atoms at interfaces or defects (with the right sign in 50 of the 51 of 0.3 eV or more), 0.33 eV (12.1%) in 16 shifts between layers (with the right sign in 16 of the 16 of 0.3 eV or more) and 0.42 eV (42% of a typical shift of 1 eV) in 38 lines counted from another element's or from a metal's Fermi level. Our marks are 25% with nine right signs in ten for each of the first two groups, and 0.5 eV for the third. By those, the first misses. Without GeO₂'s values, whose miss led us to change Ge's PAW file, the first group was 0.29 eV (26.6%) off, and the first misses. 49 more measured values have no calculated one. A measured peak's assignment to a bonding is itself often inferred, and some were measured on another shell, as Ga's and Ge's 3d. As a test of the frozen core, HSE06's shifts between gas molecules were set against all-electron ΔSCF in PySCF: Hf 4f was, on average over 3 shifts, 0.29 eV (21%) too large. Each value is one atom's, in one small model, and atoms of one bonding differ by a few tenths of an eV in a glass. The core is frozen but for the hole."}, {"for": ["50%: interstitial H, 4.6 Å into the amorphous Hf₀.₅Zr₀.₅O₂ from interface 1: Hf8, 3.7 Å from the defect's centre, with bonds to six O"], "about": "XPS binding energies by ΔSCF in VASP 6.6.1, with plane waves to 420 eV and PAW potentials, in the screened hybrid HSE06, the meta-GGA r²SCAN and the GGA PBEsol, each self-consistent. A binding energy is the total energy with one core electron taken from one atom, less the ground state's, with the atoms held. The valence electrons relax about the hole. The hole is spherical and has no spin, and the other core electrons are frozen, so there are no multiplets, spin–orbit splittings, satellites or widths. The structures were relaxed beforehand in our DFT code's HSE06. The runs have the one k-point (¼, ¼, ¼). The electron leaves the cell, and the hole's periodic images are removed by this study's own solution of Komsa and Pasquarello's model, with the layers' calculated optical permittivities. That leaves a lone hole at its nearest interface, with the thick layer on each side going on for ever, and with any layer of under 8.5 Å between them as it is. No layer has free carriers. The defect has the lowest form that a search found near its site, from starts that were built by rule or proposed by learned potentials. It's named as it was built, and its bonds show what it became. Only a few of the added and near atoms have a hole. Most near ones were picked for a bond to an added atom or for the largest change of their potential in our DFT code, so they aren't typical. Each charge has the spin that a search for lower electronic states found in our DFT code, and keeps it with the hole. Of the charges that stayed at the defect, those given are up to three that HSE06 has lowest as the Fermi level crosses the gap of amorphous Hf₀.₅Zr₀.₅O₂, with the one at its top, and the neutral one of a bare O vacancy. None under −4 was tried, and those over +4 only for some impurities and added protons. The defect's own images are removed by that model too, with static permittivities, and its cell is lined up with the clean stack at the far atoms. Each binding energy is calculated as a difference from the same line in a gas. A shift uses no measured value. The valence edge of amorphous Hf₀.₅Zr₀.₅O₂ is its bulk's, at the layer's middle in the clean stack, in each functional's own bands, and a crystal's includes spin–orbit coupling. Its distance from this cell's last filled level is our DFT code's, with r²SCAN's for PBEsol. A measurement from the Fermi level is higher by that level's height over the edge. Against measurements, this study's HSE06 values (r²SCAN's at metals) were off on average by 0.32 eV (28.4%) in 55 shifts of atoms at interfaces or defects (with the right sign in 50 of the 51 of 0.3 eV or more), 0.33 eV (12.1%) in 16 shifts between layers (with the right sign in 16 of the 16 of 0.3 eV or more) and 0.42 eV (42% of a typical shift of 1 eV) in 38 lines counted from another element's or from a metal's Fermi level. Our marks are 25% with nine right signs in ten for each of the first two groups, and 0.5 eV for the third. By those, the first misses. Without GeO₂'s values, whose miss led us to change Ge's PAW file, the first group was 0.29 eV (26.6%) off, and the first misses. 49 more measured values have no calculated one. A measured peak's assignment to a bonding is itself often inferred, and some were measured on another shell, as Ga's and Ge's 3d. As a test of the frozen core, HSE06's shifts between gas molecules were set against all-electron ΔSCF in PySCF: Hf 4f was, on average over 3 shifts, 0.29 eV (21%) too large. Each value is one atom's, in one small model, and atoms of one bonding differ by a few tenths of an eV in a glass. The core is frozen but for the hole."}], "members": [{"member": "0%: interstitial H, 4.6 Å into the amorphous HfO₂ from interface 1: Hf23, 3.5 Å from the defect's centre, with bonds to six O", "HSE06": 0.28, "r²SCAN": 0.27, "PBEsol": 0.25}, {"member": "50%: interstitial H, 4.6 Å into the amorphous Hf₀.₅Zr₀.₅O₂ from interface 1: Hf8, 3.7 Å from the defect's centre, with bonds to six O", "HSE06": 0.23, "r²SCAN": 0.22, "PBEsol": 0.2}], "agreement": {"margin": 0.1, "all methods": {"on_each_member's_sign": {"agree": 2, "disagree": 0}, "on_each_pair's_order": {"agree": 0, "disagree": 0, "too_close_to_tell": 1}}, "r²SCAN against HSE06": {"on_each_member's_sign": {"agree": 2, "disagree": 0}, "on_each_pair's_order": {"agree": 0, "disagree": 0, "too_close_to_tell": 1}, "mean_difference": -0.01, "mean_absolute_difference_as_percent_of_the_mean_size": 3.9, "mean_absolute_difference_in_changes_between_members_as_percent_of_their_mean_size": null}, "PBEsol against HSE06": {"on_each_member's_sign": {"agree": 2, "disagree": 0}, "on_each_pair's_order": {"agree": 0, "disagree": 0, "too_close_to_tell": 1}, "mean_difference": -0.03, "mean_absolute_difference_as_percent_of_the_mean_size": 11.8, "mean_absolute_difference_in_changes_between_members_as_percent_of_their_mean_size": null}}}, {"quantity": "the change that the defect makes in an atom's O 1s binding energy, in eV, with the defect in charge +1", "methods_and_checks": [{"for": ["0%: interstitial H, 4.6 Å into the amorphous HfO₂ from interface 1: O119, bonded to the added H, with bonds to three Hf and one H", "0%: interstitial H, 4.6 Å into the amorphous HfO₂ from interface 1: O47, 4.2 Å from the defect's centre, with bonds to three Hf"], "about": "XPS binding energies by ΔSCF in VASP 6.6.1, with plane waves to 420 eV and PAW potentials, in the screened hybrid HSE06, the meta-GGA r²SCAN and the GGA PBEsol, each self-consistent. A binding energy is the total energy with one core electron taken from one atom, less the ground state's, with the atoms held. The valence electrons relax about the hole. The hole is spherical and has no spin, and the other core electrons are frozen, so there are no multiplets, spin–orbit splittings, satellites or widths. The structures were relaxed beforehand in our DFT code's HSE06. The runs have the one k-point (¼, ¼, ¼). The electron leaves the cell, and the hole's periodic images are removed by this study's own solution of Komsa and Pasquarello's model, with the layers' calculated optical permittivities. That leaves a lone hole at its nearest interface, with the thick layer on each side going on for ever, and with any layer of under 8.5 Å between them as it is. No layer has free carriers. The defect has the lowest form that a search found near its site, from starts that were built by rule or proposed by learned potentials. It's named as it was built, and its bonds show what it became. Only a few of the added and near atoms have a hole. Most near ones were picked for a bond to an added atom or for the largest change of their potential in our DFT code, so they aren't typical. Each charge has the spin that a search for lower electronic states found in our DFT code, and keeps it with the hole. Of the charges that stayed at the defect, those given are up to three that HSE06 has lowest as the Fermi level crosses the gap of amorphous HfO₂, with the one at its top, and the neutral one of a bare O vacancy. None under −4 was tried, and those over +4 only for some impurities and added protons. The defect's own images are removed by that model too, with static permittivities, and its cell is lined up with the clean stack at the far atoms. Each binding energy is calculated as a difference from the same line in a gas, and put on an absolute scale by the measured O 1s at 539.9 eV in H₂O (as given in Huang, J. Chem. Theory Comput., 20, 7990, 2024). A shift uses no measured value. The valence edge of amorphous HfO₂ is its bulk's, at the layer's middle in the clean stack, in each functional's own bands, and a crystal's includes spin–orbit coupling. Its distance from this cell's last filled level is our DFT code's, with r²SCAN's for PBEsol. A measurement from the Fermi level is higher by that level's height over the edge. Against measurements, this study's HSE06 values (r²SCAN's at metals) were off on average by 0.32 eV (28.4%) in 55 shifts of atoms at interfaces or defects (with the right sign in 50 of the 51 of 0.3 eV or more), 0.33 eV (12.1%) in 16 shifts between layers (with the right sign in 16 of the 16 of 0.3 eV or more) and 0.42 eV (42% of a typical shift of 1 eV) in 38 lines counted from another element's or from a metal's Fermi level. Our marks are 25% with nine right signs in ten for each of the first two groups, and 0.5 eV for the third. By those, the first misses. Without GeO₂'s values, whose miss led us to change Ge's PAW file, the first group was 0.29 eV (26.6%) off, and the first misses. 49 more measured values have no calculated one. A measured peak's assignment to a bonding is itself often inferred, and some were measured on another shell, as Ga's and Ge's 3d. Of the shifts in the first two groups, O's 12 were 0.50 eV (32.1%) off. As a test of the frozen core, HSE06's shifts between gas molecules were set against all-electron ΔSCF in PySCF: O 1s was, on average over 15 shifts, 0.02 eV (1%) off. Each value is one atom's, in one small model, and atoms of one bonding differ by a few tenths of an eV in a glass. The core is frozen but for the hole."}, {"for": ["100%: interstitial H, 4.6 Å into the amorphous ZrO₂ from interface 1: O119, bonded to the added H, with bonds to three Zr and one H"], "about": "XPS binding energies by ΔSCF in VASP 6.6.1, with plane waves to 420 eV and PAW potentials, in the screened hybrid HSE06, the meta-GGA r²SCAN and the GGA PBEsol, each self-consistent. A binding energy is the total energy with one core electron taken from one atom, less the ground state's, with the atoms held. The valence electrons relax about the hole. The hole is spherical and has no spin, and the other core electrons are frozen, so there are no multiplets, spin–orbit splittings, satellites or widths. The structures were relaxed beforehand in our DFT code's HSE06. The runs have the one k-point (¼, ¼, ¼). The electron leaves the cell, and the hole's periodic images are removed by this study's own solution of Komsa and Pasquarello's model, with the layers' calculated optical permittivities. That leaves a lone hole at its nearest interface, with the thick layer on each side going on for ever, and with any layer of under 8.5 Å between them as it is. No layer has free carriers. The defect has the lowest form that a search found near its site, from starts that were built by rule or proposed by learned potentials. It's named as it was built, and its bonds show what it became. Only a few of the added and near atoms have a hole. Most near ones were picked for a bond to an added atom or for the largest change of their potential in our DFT code, so they aren't typical. Each charge has the spin that a search for lower electronic states found in our DFT code, and keeps it with the hole. Of the charges that stayed at the defect, those given are up to three that HSE06 has lowest as the Fermi level crosses the gap of amorphous ZrO₂, with the one at its top, and the neutral one of a bare O vacancy. None under −4 was tried, and those over +4 only for some impurities and added protons. The defect's own images are removed by that model too, with static permittivities, and its cell is lined up with the clean stack at the far atoms. Each binding energy is calculated as a difference from the same line in a gas, and put on an absolute scale by the measured O 1s at 539.9 eV in H₂O (as given in Huang, J. Chem. Theory Comput., 20, 7990, 2024). A shift uses no measured value. The valence edge of amorphous ZrO₂ is its bulk's, at the layer's middle in the clean stack, in each functional's own bands, and a crystal's includes spin–orbit coupling. Its distance from this cell's last filled level is our DFT code's, with r²SCAN's for PBEsol. A measurement from the Fermi level is higher by that level's height over the edge. Against measurements, this study's HSE06 values (r²SCAN's at metals) were off on average by 0.32 eV (28.4%) in 55 shifts of atoms at interfaces or defects (with the right sign in 50 of the 51 of 0.3 eV or more), 0.33 eV (12.1%) in 16 shifts between layers (with the right sign in 16 of the 16 of 0.3 eV or more) and 0.42 eV (42% of a typical shift of 1 eV) in 38 lines counted from another element's or from a metal's Fermi level. Our marks are 25% with nine right signs in ten for each of the first two groups, and 0.5 eV for the third. By those, the first misses. Without GeO₂'s values, whose miss led us to change Ge's PAW file, the first group was 0.29 eV (26.6%) off, and the first misses. 49 more measured values have no calculated one. A measured peak's assignment to a bonding is itself often inferred, and some were measured on another shell, as Ga's and Ge's 3d. Of the shifts in the first two groups, O's 12 were 0.50 eV (32.1%) off. As a test of the frozen core, HSE06's shifts between gas molecules were set against all-electron ΔSCF in PySCF: O 1s was, on average over 15 shifts, 0.02 eV (1%) off. Each value is one atom's, in one small model, and atoms of one bonding differ by a few tenths of an eV in a glass. The core is frozen but for the hole."}, {"for": ["50%: interstitial H, 4.6 Å into the amorphous Hf₀.₅Zr₀.₅O₂ from interface 1: O119, bonded to the added H, with bonds to three Hf and one H", "50%: interstitial H, 4.6 Å into the amorphous Hf₀.₅Zr₀.₅O₂ from interface 1: O189, 2.2 Å from the defect's centre, with bonds to three Zr"], "about": "XPS binding energies by ΔSCF in VASP 6.6.1, with plane waves to 420 eV and PAW potentials, in the screened hybrid HSE06, the meta-GGA r²SCAN and the GGA PBEsol, each self-consistent. A binding energy is the total energy with one core electron taken from one atom, less the ground state's, with the atoms held. The valence electrons relax about the hole. The hole is spherical and has no spin, and the other core electrons are frozen, so there are no multiplets, spin–orbit splittings, satellites or widths. The structures were relaxed beforehand in our DFT code's HSE06. The runs have the one k-point (¼, ¼, ¼). The electron leaves the cell, and the hole's periodic images are removed by this study's own solution of Komsa and Pasquarello's model, with the layers' calculated optical permittivities. That leaves a lone hole at its nearest interface, with the thick layer on each side going on for ever, and with any layer of under 8.5 Å between them as it is. No layer has free carriers. The defect has the lowest form that a search found near its site, from starts that were built by rule or proposed by learned potentials. It's named as it was built, and its bonds show what it became. Only a few of the added and near atoms have a hole. Most near ones were picked for a bond to an added atom or for the largest change of their potential in our DFT code, so they aren't typical. Each charge has the spin that a search for lower electronic states found in our DFT code, and keeps it with the hole. Of the charges that stayed at the defect, those given are up to three that HSE06 has lowest as the Fermi level crosses the gap of amorphous Hf₀.₅Zr₀.₅O₂, with the one at its top, and the neutral one of a bare O vacancy. None under −4 was tried, and those over +4 only for some impurities and added protons. The defect's own images are removed by that model too, with static permittivities, and its cell is lined up with the clean stack at the far atoms. Each binding energy is calculated as a difference from the same line in a gas, and put on an absolute scale by the measured O 1s at 539.9 eV in H₂O (as given in Huang, J. Chem. Theory Comput., 20, 7990, 2024). A shift uses no measured value. The valence edge of amorphous Hf₀.₅Zr₀.₅O₂ is its bulk's, at the layer's middle in the clean stack, in each functional's own bands, and a crystal's includes spin–orbit coupling. Its distance from this cell's last filled level is our DFT code's, with r²SCAN's for PBEsol. A measurement from the Fermi level is higher by that level's height over the edge. Against measurements, this study's HSE06 values (r²SCAN's at metals) were off on average by 0.32 eV (28.4%) in 55 shifts of atoms at interfaces or defects (with the right sign in 50 of the 51 of 0.3 eV or more), 0.33 eV (12.1%) in 16 shifts between layers (with the right sign in 16 of the 16 of 0.3 eV or more) and 0.42 eV (42% of a typical shift of 1 eV) in 38 lines counted from another element's or from a metal's Fermi level. Our marks are 25% with nine right signs in ten for each of the first two groups, and 0.5 eV for the third. By those, the first misses. Without GeO₂'s values, whose miss led us to change Ge's PAW file, the first group was 0.29 eV (26.6%) off, and the first misses. 49 more measured values have no calculated one. A measured peak's assignment to a bonding is itself often inferred, and some were measured on another shell, as Ga's and Ge's 3d. Of the shifts in the first two groups, O's 12 were 0.50 eV (32.1%) off. As a test of the frozen core, HSE06's shifts between gas molecules were set against all-electron ΔSCF in PySCF: O 1s was, on average over 15 shifts, 0.02 eV (1%) off. Each value is one atom's, in one small model, and atoms of one bonding differ by a few tenths of an eV in a glass. The core is frozen but for the hole."}], "members": [{"member": "0%: interstitial H, 4.6 Å into the amorphous HfO₂ from interface 1: O119, bonded to the added H, with bonds to three Hf and one H", "HSE06": 2.55, "r²SCAN": 2.52, "PBEsol": 2.33}, {"member": "0%: interstitial H, 4.6 Å into the amorphous HfO₂ from interface 1: O47, 4.2 Å from the defect's centre, with bonds to three Hf", "HSE06": 0.19, "r²SCAN": 0.18, "PBEsol": 0.16}, {"member": "100%: interstitial H, 4.6 Å into the amorphous ZrO₂ from interface 1: O119, bonded to the added H, with bonds to three Zr and one H", "HSE06": 2.43, "r²SCAN": 2.38, "PBEsol": 2.19}, {"member": "50%: interstitial H, 4.6 Å into the amorphous Hf₀.₅Zr₀.₅O₂ from interface 1: O119, bonded to the added H, with bonds to three Hf and one H", "HSE06": 2.58, "r²SCAN": 2.55, "PBEsol": 2.37}, {"member": "50%: interstitial H, 4.6 Å into the amorphous Hf₀.₅Zr₀.₅O₂ from interface 1: O189, 2.2 Å from the defect's centre, with bonds to three Zr", "HSE06": 0.25, "r²SCAN": 0.23, "PBEsol": 0.22}], "agreement": {"margin": 0.1, "all methods": {"on_each_member's_sign": {"agree": 5, "disagree": 0}, "on_each_pair's_order": {"agree": 8, "disagree": 0, "too_close_to_tell": 2}}, "r²SCAN against HSE06": {"on_each_member's_sign": {"agree": 5, "disagree": 0}, "on_each_pair's_order": {"agree": 8, "disagree": 0, "too_close_to_tell": 2}, "mean_difference": -0.028, "mean_absolute_difference_as_percent_of_the_mean_size": 1.8, "mean_absolute_difference_in_changes_between_members_as_percent_of_their_mean_size": 1.3}, "PBEsol against HSE06": {"on_each_member's_sign": {"agree": 5, "disagree": 0}, "on_each_pair's_order": {"agree": 8, "disagree": 0, "too_close_to_tell": 2}, "mean_difference": -0.146, "mean_absolute_difference_as_percent_of_the_mean_size": 9.1, "mean_absolute_difference_in_changes_between_members_as_percent_of_their_mean_size": 8.6}}}, {"quantity": "the change that the defect makes in an atom's Zr 3d binding energy, in eV, with the defect in charge −1", "methods_and_checks": [{"for": ["100%: interstitial H, 3.1 Å into the amorphous ZrO₂ from interface 1: Zr23, bonded to the added H, with bonds to six O and one H", "100%: interstitial H, 3.1 Å into the amorphous ZrO₂ from interface 1: Zr34, 4.2 Å from the defect's centre, with bonds to seven O"], "about": "XPS binding energies by ΔSCF in VASP 6.6.1, with plane waves to 420 eV and PAW potentials, in the screened hybrid HSE06, the meta-GGA r²SCAN and the GGA PBEsol, each self-consistent. A binding energy is the total energy with one core electron taken from one atom, less the ground state's, with the atoms held. The valence electrons relax about the hole. The hole is spherical and has no spin, and the other core electrons are frozen, so there are no multiplets, spin–orbit splittings, satellites or widths. The structures were relaxed beforehand in our DFT code's HSE06. The runs have the one k-point (¼, ¼, ¼). The electron leaves the cell, and the hole's periodic images are removed by this study's own solution of Komsa and Pasquarello's model, with the layers' calculated optical permittivities. That leaves a lone hole at its nearest interface, with the thick layer on each side going on for ever, and with any layer of under 8.5 Å between them as it is. No layer has free carriers. The defect has the lowest form that a search found near its site, from starts that were built by rule or proposed by learned potentials. It's named as it was built, and its bonds show what it became. Only a few of the added and near atoms have a hole. Most near ones were picked for a bond to an added atom or for the largest change of their potential in our DFT code, so they aren't typical. Each charge has the spin that a search for lower electronic states found in our DFT code, and keeps it with the hole. Of the charges that stayed at the defect, those given are up to three that HSE06 has lowest as the Fermi level crosses the gap of amorphous ZrO₂, with the one at its top, and the neutral one of a bare O vacancy. None under −4 was tried, and those over +4 only for some impurities and added protons. The defect's own images are removed by that model too, with static permittivities, and its cell is lined up with the clean stack at the far atoms. Each binding energy is calculated as a difference from the same line in a gas. A shift uses no measured value. The valence edge of amorphous ZrO₂ is its bulk's, at the layer's middle in the clean stack, in each functional's own bands, and a crystal's includes spin–orbit coupling. Its distance from this cell's last filled level is our DFT code's, with r²SCAN's for PBEsol. A measurement from the Fermi level is higher by that level's height over the edge. Against measurements, this study's HSE06 values (r²SCAN's at metals) were off on average by 0.32 eV (28.4%) in 55 shifts of atoms at interfaces or defects (with the right sign in 50 of the 51 of 0.3 eV or more), 0.33 eV (12.1%) in 16 shifts between layers (with the right sign in 16 of the 16 of 0.3 eV or more) and 0.42 eV (42% of a typical shift of 1 eV) in 38 lines counted from another element's or from a metal's Fermi level. Our marks are 25% with nine right signs in ten for each of the first two groups, and 0.5 eV for the third. By those, the first misses. Without GeO₂'s values, whose miss led us to change Ge's PAW file, the first group was 0.29 eV (26.6%) off, and the first misses. 49 more measured values have no calculated one. A measured peak's assignment to a bonding is itself often inferred, and some were measured on another shell, as Ga's and Ge's 3d. As a test of the frozen core, HSE06's shifts between gas molecules were set against all-electron ΔSCF in PySCF: Zr 3d was, in one shift, 0.09 eV (4%) too large. Each value is one atom's, in one small model, and atoms of one bonding differ by a few tenths of an eV in a glass. The core is frozen but for the hole."}, {"for": ["50%: interstitial H, 3.0 Å into the amorphous Hf₀.₅Zr₀.₅O₂ from interface 1: Zr9, 4.5 Å from the defect's centre, with bonds to six O"], "about": "XPS binding energies by ΔSCF in VASP 6.6.1, with plane waves to 420 eV and PAW potentials, in the screened hybrid HSE06, the meta-GGA r²SCAN and the GGA PBEsol, each self-consistent. A binding energy is the total energy with one core electron taken from one atom, less the ground state's, with the atoms held. The valence electrons relax about the hole. The hole is spherical and has no spin, and the other core electrons are frozen, so there are no multiplets, spin–orbit splittings, satellites or widths. The structures were relaxed beforehand in our DFT code's HSE06. The runs have the one k-point (¼, ¼, ¼). The electron leaves the cell, and the hole's periodic images are removed by this study's own solution of Komsa and Pasquarello's model, with the layers' calculated optical permittivities. That leaves a lone hole at its nearest interface, with the thick layer on each side going on for ever, and with any layer of under 8.5 Å between them as it is. No layer has free carriers. The defect has the lowest form that a search found near its site, from starts that were built by rule or proposed by learned potentials. It's named as it was built, and its bonds show what it became. Only a few of the added and near atoms have a hole. Most near ones were picked for a bond to an added atom or for the largest change of their potential in our DFT code, so they aren't typical. Each charge has the spin that a search for lower electronic states found in our DFT code, and keeps it with the hole. Of the charges that stayed at the defect, those given are up to three that HSE06 has lowest as the Fermi level crosses the gap of amorphous Hf₀.₅Zr₀.₅O₂, with the one at its top, and the neutral one of a bare O vacancy. None under −4 was tried, and those over +4 only for some impurities and added protons. The defect's own images are removed by that model too, with static permittivities, and its cell is lined up with the clean stack at the far atoms. Each binding energy is calculated as a difference from the same line in a gas. A shift uses no measured value. The valence edge of amorphous Hf₀.₅Zr₀.₅O₂ is its bulk's, at the layer's middle in the clean stack, in each functional's own bands, and a crystal's includes spin–orbit coupling. Its distance from this cell's last filled level is our DFT code's, with r²SCAN's for PBEsol. A measurement from the Fermi level is higher by that level's height over the edge. Against measurements, this study's HSE06 values (r²SCAN's at metals) were off on average by 0.32 eV (28.4%) in 55 shifts of atoms at interfaces or defects (with the right sign in 50 of the 51 of 0.3 eV or more), 0.33 eV (12.1%) in 16 shifts between layers (with the right sign in 16 of the 16 of 0.3 eV or more) and 0.42 eV (42% of a typical shift of 1 eV) in 38 lines counted from another element's or from a metal's Fermi level. Our marks are 25% with nine right signs in ten for each of the first two groups, and 0.5 eV for the third. By those, the first misses. Without GeO₂'s values, whose miss led us to change Ge's PAW file, the first group was 0.29 eV (26.6%) off, and the first misses. 49 more measured values have no calculated one. A measured peak's assignment to a bonding is itself often inferred, and some were measured on another shell, as Ga's and Ge's 3d. As a test of the frozen core, HSE06's shifts between gas molecules were set against all-electron ΔSCF in PySCF: Zr 3d was, in one shift, 0.09 eV (4%) too large. Each value is one atom's, in one small model, and atoms of one bonding differ by a few tenths of an eV in a glass. The core is frozen but for the hole."}], "members": [{"member": "100%: interstitial H, 3.1 Å into the amorphous ZrO₂ from interface 1: Zr23, bonded to the added H, with bonds to six O and one H", "HSE06": -0.65, "r²SCAN": -0.58, "PBEsol": -0.54}, {"member": "100%: interstitial H, 3.1 Å into the amorphous ZrO₂ from interface 1: Zr34, 4.2 Å from the defect's centre, with bonds to seven O", "HSE06": -0.06, "r²SCAN": -0.05, "PBEsol": -0.04}, {"member": "50%: interstitial H, 3.0 Å into the amorphous Hf₀.₅Zr₀.₅O₂ from interface 1: Zr9, 4.5 Å from the defect's centre, with bonds to six O", "HSE06": -0.17, "r²SCAN": -0.16, "PBEsol": -0.15}], "agreement": {"margin": 0.1, "all methods": {"on_each_member's_sign": {"agree": 2, "disagree": 0, "too_close_to_tell": 1}, "on_each_pair's_order": {"agree": 3, "disagree": 0}}, "r²SCAN against HSE06": {"on_each_member's_sign": {"agree": 2, "disagree": 0, "too_close_to_tell": 1}, "on_each_pair's_order": {"agree": 3, "disagree": 0}, "mean_difference": 0.03, "mean_absolute_difference_as_percent_of_the_mean_size": 10.2, "mean_absolute_difference_in_changes_between_members_as_percent_of_their_mean_size": 10.2}, "PBEsol against HSE06": {"on_each_member's_sign": {"agree": 2, "disagree": 0, "too_close_to_tell": 1}, "on_each_pair's_order": {"agree": 3, "disagree": 0}, "mean_difference": 0.05, "mean_absolute_difference_as_percent_of_the_mean_size": 17.0, "mean_absolute_difference_in_changes_between_members_as_percent_of_their_mean_size": 15.3}}}, {"quantity": "the change that the defect makes in an atom's Zr 3d binding energy, in eV, with the defect in charge +1", "methods_and_checks": [{"for": ["100%: interstitial H, 4.6 Å into the amorphous ZrO₂ from interface 1: Zr23, 3.5 Å from the defect's centre, with bonds to six O", "100%: interstitial H, 4.6 Å into the amorphous ZrO₂ from interface 1: Zr34, 2.8 Å from the defect's centre, with bonds to seven O"], "about": "XPS binding energies by ΔSCF in VASP 6.6.1, with plane waves to 420 eV and PAW potentials, in the screened hybrid HSE06, the meta-GGA r²SCAN and the GGA PBEsol, each self-consistent. A binding energy is the total energy with one core electron taken from one atom, less the ground state's, with the atoms held. The valence electrons relax about the hole. The hole is spherical and has no spin, and the other core electrons are frozen, so there are no multiplets, spin–orbit splittings, satellites or widths. The structures were relaxed beforehand in our DFT code's HSE06. The runs have the one k-point (¼, ¼, ¼). The electron leaves the cell, and the hole's periodic images are removed by this study's own solution of Komsa and Pasquarello's model, with the layers' calculated optical permittivities. That leaves a lone hole at its nearest interface, with the thick layer on each side going on for ever, and with any layer of under 8.5 Å between them as it is. No layer has free carriers. The defect has the lowest form that a search found near its site, from starts that were built by rule or proposed by learned potentials. It's named as it was built, and its bonds show what it became. Only a few of the added and near atoms have a hole. Most near ones were picked for a bond to an added atom or for the largest change of their potential in our DFT code, so they aren't typical. Each charge has the spin that a search for lower electronic states found in our DFT code, and keeps it with the hole. Of the charges that stayed at the defect, those given are up to three that HSE06 has lowest as the Fermi level crosses the gap of amorphous ZrO₂, with the one at its top, and the neutral one of a bare O vacancy. None under −4 was tried, and those over +4 only for some impurities and added protons. The defect's own images are removed by that model too, with static permittivities, and its cell is lined up with the clean stack at the far atoms. Each binding energy is calculated as a difference from the same line in a gas. A shift uses no measured value. The valence edge of amorphous ZrO₂ is its bulk's, at the layer's middle in the clean stack, in each functional's own bands, and a crystal's includes spin–orbit coupling. Its distance from this cell's last filled level is our DFT code's, with r²SCAN's for PBEsol. A measurement from the Fermi level is higher by that level's height over the edge. Against measurements, this study's HSE06 values (r²SCAN's at metals) were off on average by 0.32 eV (28.4%) in 55 shifts of atoms at interfaces or defects (with the right sign in 50 of the 51 of 0.3 eV or more), 0.33 eV (12.1%) in 16 shifts between layers (with the right sign in 16 of the 16 of 0.3 eV or more) and 0.42 eV (42% of a typical shift of 1 eV) in 38 lines counted from another element's or from a metal's Fermi level. Our marks are 25% with nine right signs in ten for each of the first two groups, and 0.5 eV for the third. By those, the first misses. Without GeO₂'s values, whose miss led us to change Ge's PAW file, the first group was 0.29 eV (26.6%) off, and the first misses. 49 more measured values have no calculated one. A measured peak's assignment to a bonding is itself often inferred, and some were measured on another shell, as Ga's and Ge's 3d. As a test of the frozen core, HSE06's shifts between gas molecules were set against all-electron ΔSCF in PySCF: Zr 3d was, in one shift, 0.09 eV (4%) too large. Each value is one atom's, in one small model, and atoms of one bonding differ by a few tenths of an eV in a glass. The core is frozen but for the hole."}, {"for": ["50%: interstitial H, 4.6 Å into the amorphous Hf₀.₅Zr₀.₅O₂ from interface 1: Zr9, 4.4 Å from the defect's centre, with bonds to six O"], "about": "XPS binding energies by ΔSCF in VASP 6.6.1, with plane waves to 420 eV and PAW potentials, in the screened hybrid HSE06, the meta-GGA r²SCAN and the GGA PBEsol, each self-consistent. A binding energy is the total energy with one core electron taken from one atom, less the ground state's, with the atoms held. The valence electrons relax about the hole. The hole is spherical and has no spin, and the other core electrons are frozen, so there are no multiplets, spin–orbit splittings, satellites or widths. The structures were relaxed beforehand in our DFT code's HSE06. The runs have the one k-point (¼, ¼, ¼). The electron leaves the cell, and the hole's periodic images are removed by this study's own solution of Komsa and Pasquarello's model, with the layers' calculated optical permittivities. That leaves a lone hole at its nearest interface, with the thick layer on each side going on for ever, and with any layer of under 8.5 Å between them as it is. No layer has free carriers. The defect has the lowest form that a search found near its site, from starts that were built by rule or proposed by learned potentials. It's named as it was built, and its bonds show what it became. Only a few of the added and near atoms have a hole. Most near ones were picked for a bond to an added atom or for the largest change of their potential in our DFT code, so they aren't typical. Each charge has the spin that a search for lower electronic states found in our DFT code, and keeps it with the hole. Of the charges that stayed at the defect, those given are up to three that HSE06 has lowest as the Fermi level crosses the gap of amorphous Hf₀.₅Zr₀.₅O₂, with the one at its top, and the neutral one of a bare O vacancy. None under −4 was tried, and those over +4 only for some impurities and added protons. The defect's own images are removed by that model too, with static permittivities, and its cell is lined up with the clean stack at the far atoms. Each binding energy is calculated as a difference from the same line in a gas. A shift uses no measured value. The valence edge of amorphous Hf₀.₅Zr₀.₅O₂ is its bulk's, at the layer's middle in the clean stack, in each functional's own bands, and a crystal's includes spin–orbit coupling. Its distance from this cell's last filled level is our DFT code's, with r²SCAN's for PBEsol. A measurement from the Fermi level is higher by that level's height over the edge. Against measurements, this study's HSE06 values (r²SCAN's at metals) were off on average by 0.32 eV (28.4%) in 55 shifts of atoms at interfaces or defects (with the right sign in 50 of the 51 of 0.3 eV or more), 0.33 eV (12.1%) in 16 shifts between layers (with the right sign in 16 of the 16 of 0.3 eV or more) and 0.42 eV (42% of a typical shift of 1 eV) in 38 lines counted from another element's or from a metal's Fermi level. Our marks are 25% with nine right signs in ten for each of the first two groups, and 0.5 eV for the third. By those, the first misses. Without GeO₂'s values, whose miss led us to change Ge's PAW file, the first group was 0.29 eV (26.6%) off, and the first misses. 49 more measured values have no calculated one. A measured peak's assignment to a bonding is itself often inferred, and some were measured on another shell, as Ga's and Ge's 3d. As a test of the frozen core, HSE06's shifts between gas molecules were set against all-electron ΔSCF in PySCF: Zr 3d was, in one shift, 0.09 eV (4%) too large. Each value is one atom's, in one small model, and atoms of one bonding differ by a few tenths of an eV in a glass. The core is frozen but for the hole."}], "members": [{"member": "100%: interstitial H, 4.6 Å into the amorphous ZrO₂ from interface 1: Zr23, 3.5 Å from the defect's centre, with bonds to six O", "HSE06": 0.25, "r²SCAN": 0.24, "PBEsol": 0.21}, {"member": "100%: interstitial H, 4.6 Å into the amorphous ZrO₂ from interface 1: Zr34, 2.8 Å from the defect's centre, with bonds to seven O", "HSE06": 0.46, "r²SCAN": 0.42, "PBEsol": 0.38}, {"member": "50%: interstitial H, 4.6 Å into the amorphous Hf₀.₅Zr₀.₅O₂ from interface 1: Zr9, 4.4 Å from the defect's centre, with bonds to six O", "HSE06": 0.23, "r²SCAN": 0.21, "PBEsol": 0.2}], "agreement": {"margin": 0.1, "all methods": {"on_each_member's_sign": {"agree": 3, "disagree": 0}, "on_each_pair's_order": {"agree": 2, "disagree": 0, "too_close_to_tell": 1}}, "r²SCAN against HSE06": {"on_each_member's_sign": {"agree": 3, "disagree": 0}, "on_each_pair's_order": {"agree": 2, "disagree": 0, "too_close_to_tell": 1}, "mean_difference": -0.0233, "mean_absolute_difference_as_percent_of_the_mean_size": 7.4, "mean_absolute_difference_in_changes_between_members_as_percent_of_their_mean_size": 13.0}, "PBEsol against HSE06": {"on_each_member's_sign": {"agree": 3, "disagree": 0}, "on_each_pair's_order": {"agree": 2, "disagree": 0, "too_close_to_tell": 1}, "mean_difference": -0.05, "mean_absolute_difference_as_percent_of_the_mean_size": 16.0, "mean_absolute_difference_in_changes_between_members_as_percent_of_their_mean_size": 21.7}}}]}